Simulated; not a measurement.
{"formula": "Pd4PtBi", "space_group": "C2/m", "property": "plasma frequency and Fermi velocity", "method": {"name": "r²SCAN", "program": "The DFT code and BoltzTraP2 26.3.1", "known_error": "In our tests on 28 metals, its plasma frequencies missed the measured ones by 13% in the median and were mostly too high, most of all in the magnets Fe and FeSn, at 1.7 and 2.6 times the measured."}, "notes": ["BoltzTraP2 interpolated the bands from 1567 irreducible k-points. The sums over the Fermi surface are at 300 K, without spin–orbit coupling. The plasma frequency is Drude's, unscreened. All electrons are taken to have one mean free path λ, which isn't calculated. Correlations that make electrons heavier are left out."], "values": {"plasma_frequency_eV": 3.76, "rms_fermi_velocity_1e5_m_per_s": 4.14, "resistivity_times_mean_free_path_1e-16_ohm_m2": 15.5, "lowest_plasma_frequency_eV": 3.32, "highest_plasma_frequency_eV": 4.0, "resistivity_times_mean_free_path_along_best_axis_1e-16_ohm_m2": 13.5, "resistivity_times_mean_free_path_along_worst_axis_1e-16_ohm_m2": 18.4}, "structure": {"cell": {"a": 4.948, "b": 8.597, "c": 4.896, "beta": 108.59}, "sites": [["Pd", "4g", 0, 0.3288, 0], ["Pd", "4h", 0, 0.1647, 0.5], ["Pt", "2a", 0, 0, 0], ["Bi", "2d", 0, 0.5, 0.5]], "relaxed_in": "r²SCAN", "starting_structure": "a calculated one from the Alexandria database"}, "ground_state": {"method": "r²SCAN", "program": "dft", "energy_above_hull_meV_per_atom": 13, "magnetic_order": "none"}, "notes_on_the_results": {"notes": ["The plasma frequency is 4.00 eV at 9° from a, 3.91 along b and 3.32 at 9° from the normal to the ab plane, with a root mean square of 3.76. On their own k-mesh, these sums have 0.52 states per eV and atom at the Fermi level.", "The resistivity times λ is 13.5 × 10⁻¹⁶ Ω m² at 9° from a, 15.4 along b and 18.4 at 9° from the normal to the ab plane, with a harmonic mean of 15.5."]}, "run_times": {"this_property": ["r²SCAN single point with band energies, 6 runs (6 atoms, 8×8×8 k-mesh): from 9 s (bands at 644 k-points) to 17 s (bands at 320 k-points) on 16 vCPUs (AMD EPYC), summing to 84 s.", "BoltzTraP2, band interpolation and Boltzmann transport, 3 runs (6 atoms, 5 bands): from 7 s (222 irreducible k-points) to 19 s (1,567 irreducible k-points) on 4 vCPUs (AMD EPYC), summing to 35 s.", "Together these used 25 vCPU-minutes."]}}